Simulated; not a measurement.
{"formula": "MnF2", "space_group": "Pa-3", "property": "altermagnetism and spin splitting", "method": {"name": "r²SCAN+U (U = 1.7 eV on Mn)", "program": "dft", "known_error": "Its classing of a given order agreed with a second analysis for all 137 antiferromagnets in our tests, and r²SCAN overstated the largest splitting by 40% in the one metal that we set against photoemission (Yang et al., arXiv:2405.12575)."}, "notes": ["These values belong to the calculated collinear order, which may well not be the real one, and another order would have others.", "The remaining notes are on the crystal's structure and ground state.", "In our tests on five chlorides and bromides, the gap in r²SCAN with a U was up to 1.5 eV too narrow. We have tested no fluoride, whose gap may be several eV too narrow.", "r²SCAN+U can choose the wrong magnetic order, or give one to a crystal that really has none."], "caution": "Some of these results are doubtful; see the notes after them.", "values": {"is_altermagnet": true, "largest_spin_moment_within_a_sphere_μB": 4.3, "wave_type": "d", "mean_splitting_in_the_top_1_eV_of_filled_states_eV": 0.013, "mean_splitting_in_the_bottom_1_eV_of_empty_states_eV": 0.008, "largest_splitting_in_those_filled_states_eV": 0.065, "is_clearly_below_other_sorts_of_order": false, "best_other_order_less_best_altermagnet_meV_per_magnetic_atom": 0.1}, "measured": ["Measured on MnF2 (rutile, P42/mnm): ordered moment 5 μB (for Mn).", "Measured on MnF2 (P42/mnm): ordered moment 5.04 μB (for Mn, the spin part alone, by magnetic x-ray diffraction)."], "structure": {"cell": {"a": 5.245}, "sites": [["Mn", "4a", 0, 0, 0], ["F", "8c", 0.3363, 0.3363, 0.3363]], "relaxed_in": "r²SCAN+U (U = 1.7 eV on Mn)", "starting_structure": "a calculated one from the Alexandria database"}, "ground_state": {"method": "r²SCAN+U", "program": "dft", "energy_above_hull_meV_per_atom": 8, "magnetic_order": "antiferromagnetic"}, "notes_on_the_results": {"notes": ["In the calculated order, spins are opposed in 2/3 of the Mn–Mn pairs at 3.71 Å and in none at 5.24 Å. The real crystal's pattern can be another.", "It is an altermagnet, of d-wave type. No translation or inversion takes one spin's atoms to the other's, but a twofold screw rotation does. So the two spins' bands are split, with a sign that changes across two surfaces through Γ. Of the orders that were searched, the best that isn't an altermagnet lies within 0.5 meV per Mn of it, which is too close to rank. That compares the best order of each sort on the structure and k-points of the search's rougher runs, and so leaves out what each gains by relaxing. The two oppose about the same shares of the near pairs of spins, so a list of orders by those shares may show them as one. An order that alternates from cell to cell is no altermagnet. For each of the 7 distinct ways to double the cell, the one that is most like this order was also run, with no atom moved from this order's own relaxed structure. The lowest of those, which alternates across the (100) planes, lies within 0.5 meV per Mn of it, which is too close to rank. The energy that is given for the best other order counts the lowest of the doubled cells too.", "The splittings leave out spin–orbit coupling, and are between each band and the same band of the other spin at its k-point. A mean splitting is over a mesh of 1,009 k-points that is skewed to keep off the planes where symmetry allows no splitting. The largest splitting found in the top 1 eV of the filled states is 0.065 eV, between −0.46 and −0.39 eV from the valence top, at a point near k = (0.36, 0.27, 0.01). Bands are paired in order of energy, which understates a splitting where they cross. Here k is in the reciprocal axes of the conventional cell.", "The remaining notes are on the crystal's structure and ground state.", "The crystal lies 8 meV per atom above another structure of this formula, a measured one (COD 9007535) in space group P4_2/mnm."]}, "run_times": {"this_property": ["r²SCAN+U single point with band energies (12 atoms, 250 k-points, bands at 504 k-points, spin-polarised): 39 s on 16 vCPUs (Intel Xeon).", "r²SCAN+U single point (12 atoms, 128 k-points, spin-polarised): 39 s on 4 vCPUs (Intel Xeon).", "r²SCAN+U single point, 7 runs (24 atoms, spin-polarised): from 11 s (4×4×4 k-mesh) to 30 s (64 k-points) on 16 vCPUs (Intel Xeon), summing to 2.7 min.", "Together these used 56 vCPU-minutes."]}}